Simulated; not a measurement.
{"formula": "Pb2(BO3)Br", "space_group": "P321", "property": "point defect", "of": {"defect": "Be on B's site"}, "method": {"name": "r²SCAN supercell at one k-point, searched from several starting structures in PBEsol, corrected for its size, and set against HSE06's band edges", "program": "VASP 6.6.1, with our DFT code for the band edges and the permittivity, and pydefect 0.10.1 for the correction", "known_error": "Twenty-four acceptors' levels were 0.26 eV from measured ones on average, and mostly too deep, and localised holes were up to 0.8 eV too deep; formation energies were 0.5 eV off for Schottky and Frenkel pairs, nearly all in halides, and a like calculation of neutral oxygen vacancies was 0.8 eV off."}, "notes": ["Charges from +1 to −1 were calculated, in a supercell of 56 atoms whose images lie 10.0 Å apart. There, at one mean-value k-point, away from Γ, VASP relaxed nine defect structures with PBEsol, and then, with r²SCAN, the best at each charge that the defect held. A relaxation stops, often at its first step in the second functional, once it is predicted to gain under 4 meV more in the first or 8 meV in the second, and that gain is counted. One that runs out of steps may have up to 50 meV left. The size correction (after Kumagai and Oba) uses a static permittivity of 10.9 to 14.5 by axis.", "Only the nearest neighbours are listed, so longer bonds may be left out. In such a compound of Pb, HSE06's gap may be too wide as well as too narrow, and the levels' depths err with it. The edges' error also passes into the formation energies of charged states, and of those with a shallow or localised carrier.", "The remaining notes are on the crystal's structure and ground state.", "The gap in r²SCAN is typically 20 to 30% too narrow, by our tests.", "With spin–orbit coupling a gap in r²SCAN is usually too narrow, so it needn't be nearer the real one than the gap without."], "caution": "Some of these results are doubtful; see the notes after them.", "values": {"host_band_gap_eV": 4.29, "stable_charges": [0, -1], "further_charges_may_be_stable": true, "transition_levels": [{"charges": "0/-1", "above_valence_band_eV": 0.81, "below_conduction_band_eV": 3.48, "kind": "hole localised at the defect"}], "formation_energy_with_fermi_level_at_valence_band_top_eV": {"0": 1.68, "-1": 2.49}, "formation_energy_with_fermi_level_in_mid_gap_eV": 0.35, "growth_for_these_energies": {"favours_the_defect": "most", "chemical_potentials_from_elements_at_0_K_eV": {"Be": -4.86, "B": -5.2}, "in_equilibrium_with": ["O₂ gas at 1000 K and 1 bar", "solid Pb₃O₂Br₂ from the Materials Project", "solid BeO from the Materials Project", "solid Pb₁₃O₁₀Br₆ from the Materials Project"]}, "unpaired_electrons": {"0": 1, "-1": 0}}, "structure": {"cell": {"a": 4.99, "c": 6.79}, "sites": [["Pb", "2d", "1/3", "2/3", 0.21], ["B", "1a", 0, 0, 0], ["O", "3e", 0.7238, 0, 0], ["Br", "1b", 0, 0, 0.5]], "relaxed_in": "r²SCAN", "starting_structure": "a calculated one from the Open Quantum Materials Database"}, "ground_state": {"method": "r²SCAN", "program": "our DFT code", "energy_above_hull_meV_per_atom": 0, "magnetic_order": "none"}, "notes_on_the_results": {"notes": ["Aligned by the mean electrostatic potential, HSE06's valence-band top lies 0.37 eV below r²SCAN's, and its conduction-band bottom 0.21 eV above r²SCAN's, whose gap is 3.70 eV with the supercell's settings. These values leave out spin–orbit coupling, which narrows the ground state's gap by 0.37 eV. Unless it is said below, a deep level stays put while those edges move, so its depth changes by that edge's shift.", "At the level (0/−1) the hole is localised on and around one Pb (one with 3 O neighbours). Its energy is taken from the orbital that it empties, in the distorted cell with that orbital filled, since r²SCAN would spread it out, and moves with the valence-band top from r²SCAN to HSE06. In our tests holes that spread this far over their neighbours came out 0.2 to 0.3 eV too deep in a cell of the usual size. It isn't known whether the defect can turn positive, since no starting structure put a second hole into the first one's distortion.", "At a charge of −1, it has 3 O at 1.53 Å, where B had 3 O at 1.38 Å. At a charge of 0 the defect has the localised hole. 31% of its orbital is on one Pb, with 22% in all on two O and 26% in all on two Br nearby. The Pb's 3 bonds to O, of 2.20 to 2.33 Å, shorten by 0.06 Å. Of the atoms that hold it, one Br and one O close from 5.64 to 5.11 Å.", "The following capture's numbers are only for information, and aren't settled, since the carrier is loosely trapped, and in GaN such a one's emission came out 0.8 eV too low. At a charge of 0 the defect can capture an electron from the conduction-band bottom, which frees 3.48 eV. The atoms then move, by 6.9 amu^½ Å in mass-weighted distance, and give 0.86 eV to phonons, so the emission peaks at 2.62 eV. Of that relaxation, 0.24 eV is the correction for the cell's size, mostly for the ions' polarisation beyond it. The motion and its forces are only those within the cell. By the forces that set off that motion, the phonons' mean energy is 44 meV, and so the Huang–Rhys factor is 20. That makes the band 0.46 eV wide at half its height in the cold, and 0.55 eV at 300 K. The two states' parabolas cross 2.0 eV up, which is the classical barrier to capture without light. Any error in HSE06's gap passes into these energies.", "These further numbers aren't settled. A state at a charge of +1 isn't counted, since this method can't put a further, loosely held hole on the same footing as the trapped first one. If it is counted, then by r²SCAN's own states, at +1 and −1, without the trapped one, (+1/−1) lies 0.09 eV above the valence-band top. A carrier in a wide orbital is counted from its band edge there, and moves with it from r²SCAN to HSE06. The energy of so spread a hole depends on the cell. At its one k-point, the perfect crystal's highest filled level lies 0.06 eV below the valence-band top.", "By this method a hole also traps itself in the perfect crystal, by 0.38 eV, so no more than the rest of its depth binds it to the defect.", "Br₂ and O₂ are taken as no richer than at 1000 K and 1 bar, and all else is at 0 K. With the Fermi level less than 1.79 eV below the conduction-band bottom its energy is below zero, so it would form until it had pushed the Fermi level back."]}, "run_times": {"this_property": ["Our DFT code, r²SCAN single point, 2 runs (7 atoms): 6 s (100 k-points) and 17 s (288 k-points) on 4 vCPUs.", "Our DFT code, HSE06 single point with band energies (7 atoms, 36 k-points, bands at 1 k-point): 14 s on 16 vCPUs (AMD EPYC).", "Our DFT code, r²SCAN single point with band energies (7 atoms, 144 k-points, bands at 4 k-points): 11 s on 4 vCPUs (Intel Xeon).", "Our DFT code, r²SCAN DFPT Γ-point phonons, permittivity and Born charges with their ground state (7 atoms, 100 k-points, further k-points of its own for the field's response): 33 s on 16 vCPUs (Intel Xeon).", "pydefect, finite-size charge corrections, 15 runs: 3 to 7 s each on 4 vCPUs (AMD EPYC), summing to 58 s.", "Its runs, timed or not, include those on the perfect crystal, and any on an element, but not those behind its hull of competing phases."]}}